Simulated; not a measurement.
{"formula": "Mg3Pt12Ge", "space_group": "P4/mmm", "property": "Bader charges", "method": {"name": "r²SCAN, with Bader's analysis of the density", "program": "our DFT code", "known_error": "In our tests on over 100 crystals, our DFT code's and VASP's mean charges of an element differed by 0.01 e in the median, and by about 0.3 e at most, in perchlorates, where our DFT code's match a calculation with all the electrons."}, "notes": ["Sites are numbered by element in the order of the structure's list, and are given only where an element's atoms differ by 0.05 e or more.", "A Bader charge is not an oxidation state: in a salt it's usually smaller, and in an alloy it also counts how the atoms share the space.", "Our own script averages the atoms' charges, and gives any maximum of the density on a bond between two like atoms of a non-metal or metalloid to those atoms.", "Electrons between the atoms, as in an electride, count as an atom's unless the density has a maximum there.", "The values leave out spin–orbit coupling."], "values": {"mean_charges_e": {"Mg": 1.66, "Pt": -0.48, "Ge": 0.8}, "charges_of_unlike_sites_e": {"Pt1": -0.56, "Pt2": -0.3, "Pt3": -0.54, "Pt4": -0.55, "Pt5": -0.41}, "mean_basin_volumes_Å3": {"Mg": 4.9, "Pt": 18.0, "Ge": 11.9}}, "structure": {"cell": {"a": 3.92, "c": 15.767}, "sites": [["Mg", "1a", 0, 0, 0], ["Mg", "2g", 0, 0, 0.2491], ["Pt", "1c", 0.5, 0.5, 0], ["Pt", "1d", 0.5, 0.5, 0.5], ["Pt", "2h", 0.5, 0.5, 0.2503], ["Pt", "4i", 0, 0.5, 0.1249], ["Pt", "4i", 0, 0.5, 0.3749], ["Ge", "1b", 0, 0, 0.5]], "relaxed_in": "r²SCAN", "starting_structure": "a calculated one from the Alexandria database"}, "ground_state": {"method": "r²SCAN", "program": "our DFT code", "energy_above_hull_meV_per_atom": 21, "magnetic_order": "none"}, "run_times": {"this_property": ["Our DFT code, r²SCAN single point with Bader charges (16 atoms, 864 k-points): 32 s on 16 vCPUs (Intel Xeon)."]}}